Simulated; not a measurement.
{"formula": "Co5Al4Si", "space_group": "P4/mmm", "property": "magnetic ground state among collinear orders", "method": {"name": "r²SCAN", "program": "dft", "known_error": "On metals of V to Ni other than oxides and halides in our tests, it told rightly whether a magnet has a net moment or is an antiferromagnet in 82 of 96, made strong magnets' net moments 14% too large on average, and gave moments to 13 of 22 that have no magnetic order. Its competing phases and elements may have used one too. Put on one zero, their energies agreed within 0.13 meV per atom in nine of ten, but about one magnetic run in fifty ended in another state."}, "notes": ["The moments are spins alone, and a site's is that within a sphere whose radius is about 0.4 of its atom's shortest bond.", "A label such as Co1 counts that element's sites, in the structure's order.", "The polarisation is averaged over about 0.1 eV.", "Moments that are too large can reverse the polarisation's sign, as they do in iron.", "r²SCAN puts the magnetic metals Cr, Fe and Co too low in energy beside many of their compounds, so one that has been made can seem unstable, most of all where that element is among its competing phases.", "In our tests r²SCAN made most magnetic metals' net moments too large, a few by over half. A weak moment can be several times too large, and even a large one may not be real."], "caution": "Some of these results are doubtful; see the notes after them.", "structure": {"cell": {"a": 2.806, "c": 14.143}, "sites": [["Co", "1a", 0, 0, 0], ["Co", "2g", 0, 0, 0.202], ["Co", "2g", 0, 0, 0.4081], ["Al", "2h", 0.5, 0.5, 0.1015], ["Al", "2h", 0.5, 0.5, 0.3022], ["Si", "1d", 0.5, 0.5, 0.5]], "relaxed_in": "r²SCAN", "starting_structure": "a calculated one from the Alexandria database"}, "values": {"magnetic_order": "ferromagnetic", "kind_of_order_is_decided_in_this_method": false, "net_moment_μB_per_formula_unit": 1.7, "magnetisation_T": 0.18, "site_moments_μB": {"Co1": -0.03, "Co2": 0.37, "Co3": 0.73}, "spin_polarisation_at_fermi_level_percent": 60, "list_of_orders": [{"order": "parallel spins", "energy_meV_per_magnetic_atom": 0}, {"order": "parallel spins (0.4 to 0.8 μB on only 3/5 of the Co)", "energy_meV_per_magnetic_atom": 1.5}, {"order": "spins opposed in none of the Co3–Co3 pairs at 2.60 Å and all of the Co2–Co2 pairs at 5.71 Å", "energy_meV_per_magnetic_atom": 3.5}, {"order": "spins opposed in all of the Co3–Co3 pairs at 2.60 Å and none of the Co2–Co2 pairs at 5.71 Å", "energy_meV_per_magnetic_atom": 13.8}]}, "ground_state": {"method": "r²SCAN", "program": "dft", "energy_above_hull_meV_per_atom": 15}, "notes_on_the_results": {"notes": ["By their coarse meshes of k-points, the list's energies can be several meV off.", "The magnetic order is undecided, since the lowest states are too close to rank with confidence. One of them has opposed spins and no net moment, and the values are for another.", "This is the lowest state found from 28 collinear starts. The list's distances and energies, per magnetic atom, are from rougher runs with fewer k-points, on the structure relaxed from parallel spins. With the two compared states relaxed and with the full k-points, the best other state (spins opposed in none of the Co3–Co3 pairs at 2.60 Å, half of Co1–Co1 at 2.81 Å, none of Co1–Co2 at 2.86 Å and none of Co2–Co2 at 5.71 Å) lies 0.5 meV per magnetic atom higher. The list leaves out further states, from +6.3 up. The atoms that count as magnetic here are 4/5 of the Co."]}}